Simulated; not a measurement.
{"formula": "Na2CuRhCl6", "space_group": "R3", "property": "Bader charges", "method": {"name": "r²SCAN, with Bader's analysis of the density", "program": "our DFT code", "known_error": "In our tests on over 100 crystals, our DFT code's and VASP's mean charges of an element differed by 0.01 e in the median, and by about 0.3 e at most, in perchlorates, where our DFT code's match a calculation with all the electrons."}, "notes": ["A Bader charge is not an oxidation state: in a salt it's usually smaller, and in an alloy it also counts how the atoms share the space.", "Our own script averages the atoms' charges, and gives any maximum of the density on a bond between two like atoms of a non-metal or metalloid to those atoms.", "The remaining notes are on the crystal's structure and ground state.", "r²SCAN binds monovalent Cu in halides too weakly against divalent Cu and the metal, by 0.3 to 0.5 eV for each Cu atom in our tests against measurement. So it makes the real CuCl, CuBr and CuI unstable, and halides with less Cu too stable.", "r²SCAN puts Cu's and Ag's filled d levels too high, so such a compound's gap is typically 1 to 2 eV too narrow, and can close."], "values": {"mean_charges_e": {"Na": 0.89, "Cu": 0.82, "Rh": 0.96, "Cl": -0.59}, "mean_basin_volumes_Å3": {"Na": 9.6, "Cu": 11.6, "Rh": 13.9, "Cl": 27.2}}, "structure": {"cell": {"a": 6.576, "c": 16.649}, "sites": [["Na", "3a", 0, 0, 0], ["Na", "3a", 0, 0, 0.4937], ["Cu", "3a", 0, 0, 0.2106], ["Rh", "3a", 0, 0, 0.7056], ["Cl", "9b", 0.0063, 0.4072, 0.4533], ["Cl", "9b", 0.0732, 0.7276, 0.2885]], "relaxed_in": "r²SCAN", "starting_structure": "a calculated one from the Alexandria database"}, "ground_state": {"method": "r²SCAN", "program": "our DFT code", "energy_above_hull_meV_per_atom": 41, "magnetic_order": "none"}, "run_times": {"this_property": ["Our DFT code, r²SCAN single point with Bader charges (10 atoms, 6×6×6 k-mesh): 11 s on 4 vCPUs (AMD EPYC)."]}}